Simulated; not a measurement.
{"formula": "Gd6OsO12", "space_group": "R-3", "property": "refractive index and optical absorption", "method": {"name": "r²SCAN by independent particles, moved to HSE06's gap, without excitons, local fields, phonons or spin–orbit coupling", "program": "dft", "known_error": "We have no test on magnets, and in our tests on 54 other crystals with direct gaps over 1.2 eV, it missed the refractive index measured below the gap by 3% on average."}, "notes": ["Spin–orbit coupling, which is left out, may change the gap and this spectrum.", "The onsets share the error of HSE06's gap. In our one test on a magnet of a 4d or 5d metal HSE06's gap was about 2 eV wider than the measured one, and in 44 magnetic insulators of 3d metals it missed by 0.7 eV on average.", "Coordinates of k are in the reciprocal axes of the conventional cell.", "The remaining notes are on the crystal's structure and ground state.", "The magnetic orders were compared without spin–orbit coupling, which is strong on Os, and can change which is lowest.", "r²SCAN can choose the wrong magnetic order, or give one to a crystal that really has none."], "caution": "Some of these results are doubtful; see the notes after them.", "structure": {"cell": {"a": 9.894, "c": 9.461}, "sites": [["Gd", "18f", 0.0445, 0.2556, 0.6452], ["Os", "3a", 0, 0, 0], ["O", "18f", 0.0343, 0.2246, 0.4017], ["O", "18f", 0.0405, 0.1826, 0.8906]], "relaxed_in": "r²SCAN", "starting_structure": "a guess, made by putting other elements into another crystal's structure, and relaxing or resizing it with learned potentials"}, "values": {"refractive_index_at_long_wavelengths": 2.23, "electronic_permittivity": 4.95, "refractive_index_at_589_nm": 2.25, "refractive_index_at_589_nm_by_polarisation": {"across c": 2.27, "along c": 2.21}, "birefringence_at_long_wavelengths": 0.152, "birefringence_at_589_nm": 0.181, "abbe_number": null, "onset_of_direct_absorption_at_1_per_μm_eV": 1.42, "onset_above_band_gap_eV": 0.03, "onset_of_direct_absorption_at_10_per_μm_eV": 1.63, "direct_absorption_at_589_nm_per_μm": 0, "efficiency_of_an_ideal_solar_cell_0.5_μm_thick_by_direct_absorption_percent": 21.9}, "ground_state": {"method": "r²SCAN", "program": "dft", "energy_above_hull_meV_per_atom": 0, "magnetic_order": "ferrimagnetic", "kind_of_order_is_decided_in_this_method": false}, "notes_on_the_results": {"notes": ["Every transition is moved up by 1.15 eV, which makes the least direct gap 1.40 eV, as in HSE06. That is also its band gap, to within 0.02 eV.", "The transition across r²SCAN's least direct gap, at the zone-boundary point k = (0.5, 0, 0.5), is forbidden or nearly so: its Kane energy 2|p|²/m is under 0.01 eV. No transition at that point up to 3.0 eV higher has a mean Kane energy of 1 eV.", "Some polarisation reaches 1 per μm at 1.40 eV, and at 1.56 eV all of them do, a spread of 0.16 eV.", "Up to 8 eV, the mean ε₂, smoothed by 0.1 eV, has peaks of 1.6 at 1.6 eV, 0.45 at 2.4 eV and 2.9 at 4.1 eV.", "The mean index rises by 0.2002 from 656 to 486 nm, for an Abbe number of 6.2, which doesn't count, since the crystal absorbs at or near those wavelengths.", "Sunlight (AM1.5G) offers 33.3 mA/cm² above the band gap of 1.39 eV, of which a film 500 nm thick on a mirror, with no reflection at its front, absorbs 22.0. With only the radiative loss of a perfect absorber with that gap, a film's efficiency would be 21.9%. That is as uncertain as the absorption near the edge.", "The shift exceeds the gap that it corrects, so the strength of the absorption near the edge is uncertain. Where that absorption is strong, the index is uncertain too, even at long wavelengths. In a magnet one shift for all transitions is crude, and those within an ion's own shell, which colour many such crystals, are missing. Its magnetic order, with its orbitals, has less symmetry than the given structure, and so adds to any difference between polarisations. Domains, or warmth, would average that part out. If p, d or f levels of Os form a band edge, spin–orbit coupling mixes them, which can brighten a weak or forbidden transition, though not one that parity forbids, and can shrink the spread between polarisations. r²SCAN misplaces the f levels of Gd, so the transitions from or to them are unreliable.", "The order of its spins splits polarisations that the given structure makes alike, so the spread of the onsets is unsure, and the birefringence may owe something to that order.", "HSE06 can hold up moments and open a false gap in a compound of a 4d or 5d metal that is really a metal, as many ruthenates and molybdates are.", "The remaining notes are on the crystal's structure and ground state.", "The magnetic order is undecided, since the lowest states are too close to rank with confidence.", "The gap depends on the order: in r²SCAN and on the same k-points, another state, with opposed spins and no net moment, has a gap that is 0.10 eV wider.", "In its magnetic order, a distortion strains the crystal by up to 0.7% and shifts atoms by up to 0.04 Å, which is averaged out in the structure that is given.", "Without a U, the gap in r²SCAN of a compound with moments on an open d shell can be several times too narrow."]}, "run_times": {"this_property": ["HSE06 single point with band energies (19 atoms, 36 k-points, bands at 7 k-points, spin-polarised): 3.2 min on 16 vCPUs (Intel Xeon).", "r²SCAN single point with independent-particle optics (19 atoms, 432 k-points, 241 bands, k·p interpolation between the k-points, spin-polarised): 9.4 min on 16 vCPUs (Intel Xeon).", "r²SCAN single point with independent-particle optics (19 atoms, 432 k-points, 1 k-point for the optics, 100 empty bands, spin-polarised): 6.0 min on 16 vCPUs (Intel Xeon).", "Together these used 5.0 vCPU-hours."]}}